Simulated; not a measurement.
{"formula": "PrB2O4Cl", "space_group": "P-1", "property": "phonon spectrum", "method": {"name": "harmonic phonons by finite displacements in r²SCAN", "program": "Our DFT code for the forces and phonopy 4.13 for the interpolation, with our own scripts for the force constants and sums", "known_error": "In our tests of r²SCAN on insulators without moments, the highest optical frequency at Γ, without any longitudinal shift, was typically 1.3% from the measured one (91 crystals) and the entropy at 298 K 1.2% (62), with nine in ten within about 6 and 4%, but one soft polar mode was 30% too low."}, "notes": ["The force constants are from frozen waves at 8 distinct wavevectors, on a superlattice that is at least 8 Å across.", "The LO–TO splitting is from Born charges and ε∞ found by perturbation theory in our DFT code with r²SCAN.", "The optical frequencies at Γ are without the shift of the longitudinal modes.", "On a superlattice under 10 Å across the displacements may be off by 5% or more, since it has few of the long waves on which they rest.", "The sums over the modes are given whether or not the crystal survives to each temperature, and leave out anharmonicity and thermal expansion.", "The sums also lack the part of the 4f electrons that are held in the core.", "An instability between the calculated wavevectors could be missed, as could a weak one to a uniform strain.", "The Debye temperature is that of a Debye spectrum with the same mean frequency, and can lie far from the usual one, which rests on the sound waves.", "The dispersion's lines are in the reciprocal axes of the conventional cell, and run from Γ up to the wave that doubles the primitive cell. A point with * is interpolated, which is least sure for the lowest branches, and can make a real mode imaginary. At ζ = 0 the longitudinal modes have their shift for that direction. On a superlattice under 10 Å across, a low mode with * can be off by half or more, as one was in our test of HfVGe.", "Wavevectors q are in the reciprocal axes of the conventional cell.", "Our tests of these vibrations against measurement had no crystal with a partly filled 4f shell in the core.", "The remaining notes are on the crystal's structure and ground state.", "Pr is calculated as trivalent, with its 4f electrons held in the core, so their moment and levels are left out. Its PAW file is pslibrary's, regenerated with an added f projector that was set by agreement with VASP.", "Pr's filled 4f level can really lie above the anions' bands, and narrow the gap greatly.", "The gap in r²SCAN is usually too narrow, unless a real 4f level lies inside it."], "structure": {"cell": {"a": 4.218, "b": 6.573, "c": 8.125, "alpha": 82.1, "beta": 89.05, "gamma": 72.12}, "sites": [["Pr", "2i", 0.2118, 0.0321, 0.2215], ["B", "2i", 0.1692, 0.3489, 0.8533], ["B", "2i", 0.4339, 0.4376, 0.1934], ["O", "2i", 0.0956, 0.464, 0.176], ["O", "2i", 0.163, 0.1525, 0.9206], ["O", "2i", 0.3681, 0.7639, 0.7915], ["O", "2i", 0.4823, 0.3726, 0.8175], ["Cl", "2i", 0.1463, 0.2019, 0.5424]], "relaxed_in": "r²SCAN", "starting_structure": "a measured one from the Crystallography Open Database"}, "values": {"has_imaginary_modes": false, "highest_frequency_cm-1": 1575, "optical_frequencies_at_gamma_cm-1": [69, 85, 87, 121, 129, 135, 141, 152, 161, 172, 179, 184, 195, 199, 208, 209, 222, 233, 236, 312, 340, 350, 362, 408, 412, 621, 631, 657, 659, 665, 697, 722, 725, 744, 754, 1092, 1092, 1198, 1199, 1222, 1227, 1390, 1395, 1464, 1474], "highest_longitudinal_frequency_at_gamma_cm-1": 1567, "frequencies_at_zone_boundary_cm-1": {"q = (0, 0, 1/2)": [32, 43, 51, 60, 87, 95, 114, 129, 143, 146, 152, 159, 179, 182, 189, 199, 202, 206, 212, 229, 245, 249, 314, 340, 361, 362, 408, 412, 624, 634, 657, 665, 692, 697, 727, 729, 750, 755, 1092, 1092, 1198, 1199, 1223, 1227, 1392, 1408, 1464, 1474], "q = (0, 1/2, 0)": [44, 69, 75, 94, 99, 120, 126, 132, 142, 149, 159, 164, 171, 174, 195, 203, 210, 210, 222, 233, 233, 244, 290, 321, 354, 357, 400, 414, 622, 634, 658, 659, 664, 697, 722, 726, 740, 753, 1092, 1095, 1198, 1200, 1225, 1233, 1400, 1436, 1477, 1575], "q = (0, 1/2, 1/2)": [63, 80, 87, 88, 94, 116, 129, 136, 147, 159, 166, 168, 176, 176, 182, 194, 198, 216, 223, 234, 235, 253, 287, 319, 353, 358, 400, 414, 629, 632, 658, 664, 671, 692, 723, 725, 739, 755, 1093, 1095, 1198, 1199, 1224, 1234, 1406, 1438, 1485, 1517], "q = (1/2, 0, 0)": [72, 84, 103, 108, 110, 114, 133, 137, 142, 148, 160, 169, 177, 187, 195, 205, 212, 213, 238, 252, 267, 269, 320, 325, 455, 460, 491, 495, 539, 539, 562, 566, 636, 655, 669, 700, 912, 914, 928, 934, 1269, 1285, 1319, 1326, 1404, 1413, 1458, 1474], "q = (1/2, 0, 1/2)": [80, 85, 99, 103, 109, 111, 134, 137, 147, 153, 158, 164, 182, 184, 200, 201, 214, 219, 239, 251, 266, 271, 320, 321, 455, 460, 490, 496, 539, 539, 562, 565, 644, 658, 664, 697, 910, 916, 928, 934, 1270, 1284, 1316, 1326, 1404, 1413, 1459, 1472], "q = (1/2, 1/2, 1/2)": [81, 90, 97, 104, 106, 113, 129, 134, 147, 151, 154, 164, 188, 199, 199, 206, 210, 214, 217, 263, 271, 278, 312, 339, 451, 456, 488, 495, 536, 540, 560, 563, 643, 659, 666, 697, 912, 915, 930, 937, 1274, 1287, 1314, 1320, 1407, 1414, 1456, 1468], "q = (1/2, 1/2, 0)": [84, 90, 97, 106, 109, 113, 129, 131, 133, 146, 161, 175, 182, 193, 197, 206, 208, 216, 220, 262, 268, 279, 310, 342, 452, 456, 490, 494, 536, 540, 559, 564, 637, 655, 669, 700, 910, 916, 930, 937, 1271, 1289, 1316, 1321, 1408, 1414, 1457, 1466]}, "dispersion_cm-1": {"(ζ, 0, 0)": {"ζ = 0": [0, 0, 0, 69, 85, 94, 121, 129, 135, 141, 161, 172, 179, 182, 194, 195, 202, 209, 222, 227, 233, 240, 312, 347, 353, 362, 409, 417, 621, 631, 658, 665, 673, 697, 723, 725, 750, 754, 1092, 1094, 1199, 1221, 1227, 1287, 1390, 1406, 1474, 1493], "ζ = 1/4*": [40, 69, 83, 99, 110, 122, 125, 137, 141, 142, 160, 170, 177, 188, 197, 206, 208, 213, 220, 240, 259, 274, 311, 331, 379, 384, 433, 434, 584, 600, 622, 635, 656, 662, 683, 720, 825, 825, 1017, 1025, 1233, 1268, 1291, 1305, 1393, 1407, 1467, 1484], "ζ = 1/2": [72, 84, 103, 108, 110, 114, 133, 137, 142, 148, 160, 169, 177, 187, 195, 205, 212, 213, 238, 252, 267, 269, 320, 325, 455, 460, 491, 495, 539, 539, 562, 566, 636, 655, 669, 700, 912, 914, 928, 934, 1269, 1285, 1319, 1326, 1404, 1413, 1458, 1474]}, "(0, ζ, 0)": {"ζ = 0": [0, 0, 0, 69, 85, 87, 121, 129, 137, 141, 152, 161, 172, 179, 185, 195, 200, 209, 222, 233, 233, 278, 312, 342, 351, 362, 409, 412, 621, 634, 657, 659, 665, 697, 723, 725, 744, 754, 1092, 1092, 1198, 1199, 1223, 1227, 1390, 1438, 1474, 1572], "ζ = 1/4*": [28, 47, 74, 82, 94, 108, 115, 126, 141, 146, 156, 162, 169, 174, 189, 192, 208, 213, 218, 232, 234, 268, 302, 330, 349, 363, 404, 414, 622, 634, 657, 659, 665, 697, 723, 725, 742, 754, 1092, 1093, 1198, 1199, 1224, 1230, 1396, 1437, 1475, 1573], "ζ = 1/2": [44, 69, 75, 94, 99, 120, 126, 132, 142, 149, 159, 164, 171, 174, 195, 203, 210, 210, 222, 233, 233, 244, 290, 321, 354, 357, 400, 414, 622, 634, 658, 659, 664, 697, 722, 726, 740, 753, 1092, 1095, 1198, 1200, 1225, 1233, 1400, 1436, 1477, 1575]}, "(0, 0, ζ)": {"ζ = 0": [0, 0, 0, 69, 85, 88, 121, 129, 136, 152, 161, 161, 172, 179, 185, 195, 206, 209, 222, 233, 235, 257, 312, 340, 361, 362, 409, 412, 621, 637, 657, 665, 692, 697, 725, 730, 751, 754, 1092, 1092, 1198, 1199, 1223, 1227, 1390, 1409, 1465, 1474], "ζ = 1/4*": [20, 24, 51, 63, 75, 93, 121, 129, 141, 150, 153, 160, 175, 182, 186, 198, 201, 209, 217, 231, 239, 254, 313, 340, 361, 362, 408, 412, 622, 636, 657, 665, 692, 697, 726, 729, 750, 754, 1092, 1092, 1198, 1199, 1223, 1227, 1391, 1408, 1464, 1474], "ζ = 1/2": [32, 43, 51, 60, 87, 95, 114, 129, 143, 146, 152, 159, 179, 182, 189, 199, 202, 206, 212, 229, 245, 249, 314, 340, 361, 362, 408, 412, 624, 634, 657, 665, 692, 697, 727, 729, 750, 755, 1092, 1092, 1198, 1199, 1223, 1227, 1392, 1408, 1464, 1474]}}, "density_of_states": {"bin_width_cm-1": 100, "percent_of_modes": [8, 24, 15, 6, 6, 3, 11, 4, 2, 2, 3, 0, 6, 3, 7, 1]}, "mean_frequency_cm-1": 533, "mean_frequency_by_element_cm-1": {"Pr": 127, "B": 910, "O": 539, "Cl": 159}, "debye_temperature_of_the_mean_frequency_K": 1022, "widest_gap_cm-1": 103, "branch_groups": [{"branches": 28, "range_cm-1": [0, 499], "kinetic_energy_percent": {"O": 49, "Cl": 21, "Pr": 21}}, {"branches": 10, "range_cm-1": [535, 916], "kinetic_energy_percent": {"O": 59, "B": 41}}, {"branches": 2, "range_cm-1": [928, 1095], "kinetic_energy_percent": {"O": 85, "B": 15}}, {"branches": 4, "range_cm-1": [1198, 1328], "kinetic_energy_percent": {"B": 62, "O": 38}}, {"branches": 2, "range_cm-1": [1386, 1448], "kinetic_energy_percent": {"B": 73, "O": 27}}, {"branches": 2, "range_cm-1": [1456, 1575], "kinetic_energy_percent": {"B": 71, "O": 29}}], "zero_point_energy_meV_per_atom": 99.0, "vibrational_free_energy_meV_per_atom": {"50 K": 99, "100 K": 97, "200 K": 88, "298 K": 73, "600 K": -6, "1000 K": -159}, "vibrational_entropy_J_per_K_mol_atoms": {"50 K": 1.4, "100 K": 5.1, "200 K": 12.3, "298 K": 18.0, "600 K": 31.0, "1000 K": 42.3}, "isochoric_heat_capacity_J_per_K_mol_atoms": {"50 K": 3.2, "100 K": 7.8, "200 K": 12.9, "298 K": 15.9, "600 K": 20.8, "1000 K": 23.1}, "isochoric_specific_heat_at_298_K_J_per_g_K": 0.486, "mean_on_site_force_constant_N_per_m": {"Pr": 168, "B": 654, "O": 411, "Cl": 60}, "rms_displacement_along_one_axis_at_298_K_Å": {"Pr": 0.076, "B": 0.082, "O": 0.094, "Cl": 0.117}, "rms_displacement_along_one_axis_at_0_K_Å": {"Pr": 0.034, "B": 0.053, "O": 0.058, "Cl": 0.059}, "rms_displacement_by_axis_at_298_K_Å": {"Pr": {"a": 0.073, "b": 0.073, "c": 0.084}, "B": {"a": 0.069, "b": 0.071, "c": 0.102}, "O": {"a": 0.076, "b": 0.074, "c": 0.125}, "Cl": {"a": 0.141, "b": 0.106, "c": 0.096}}}, "ground_state": {"method": "r²SCAN", "program": "our DFT code", "energy_above_hull_meV_per_atom": 0, "magnetic_order_without_4f_moments": "none"}, "notes_on_the_results": {"notes": ["The zone's boundary is listed only where a wave doubles the cell. The softest mode there has 63% of its kinetic energy on Pr and 28% on O."]}, "run_times": {"this_property": ["Our DFT code, r²SCAN single point, 49 runs (16 atoms, 48 k-points): 13 to 17 s each on 4 vCPUs (AMD EPYC), summing to 13 min.", "Our DFT code, r²SCAN single point, 168 runs (32 atoms, 24 k-points): 8 to 23 s each on 16 vCPUs, summing to 33 min.", "Our DFT code, r²SCAN DFPT permittivity and Born charges with their ground state (16 atoms, 48 k-points): 59 s on 16 vCPUs (AMD EPYC).", "phonopy, phonon spectrum and thermal properties from given force constants (16 atoms): 8 s on 4 vCPUs (AMD EPYC).", "phonopy, phonon density of states from given force constants (16 atoms): 5 s on 4 vCPUs (AMD EPYC).", "phonopy, phonon dispersion from given force constants (16 atoms): 2 s on 4 vCPUs (AMD EPYC).", "Together these used 9.8 vCPU-hours."]}}